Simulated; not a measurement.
{"formula": "Sr2Ag3Al4Si", "space_group": "P-4m2", "property": "orbital make-up of the electronic states", "method": {"name": "r²SCAN, with Löwdin's projections of the states", "program": "our DFT code", "known_error": "In our tests on 61 crystals, our DFT code and VASP agreed within 0.05 eV on a centre and 1 point on a share nine times in ten, but another choice of orbitals often changes a share by 10 to 60% of itself, and typically moves a centre by 0.1 eV, or by 0.3 for an early metal's d and 0.7 for a metal's p."}, "notes": ["Our DFT code projects the states on free atoms' orbitals, made orthogonal by Löwdin's method, and our own script averages over energy, so counts and shares are approximate.", "A shell's centre is the mean energy of the middle 80% of its filled states, over all its element's atoms, and its marks are the means around their 10% and 90% points. Its count includes its share of the bonds, so a formally empty shell has one too.", "Energies are from the Fermi level, and states are counted down to −12 eV, or −17 for Al 3p and Si 3p. A shell may have gaps between its marks, so its centre is a mean and needn't be a level. Weight in a distant band can pull a mark far out, and the centre too.", "Densities of states are of both spins, and are converged to about 5%, except beside narrow peaks and in dips. Those at the Fermi level are averaged over about 0.1 eV, so beside a steep edge they take in its tail.", "The rest of the states lies in shells that aren't named, such as most elements' outer s, or in no orbital, as between the atoms. Most metals' empty p shells aren't projected on, so their neighbours' counts and shares take in part of that weight.", "The empty d shell of Sr is projected on for the shares, and not for the counts.", "The d shell of Sr is wide enough to take in part of the neighbours' states, so its weight at the Fermi level can be too high."], "structure": {"cell": {"a": 4.365, "c": 11.263}, "sites": [["Sr", "2g", 0, 0.5, 0.2478], ["Ag", "1a", 0, 0, 0], ["Ag", "2g", 0, 0.5, 0.6361], ["Al", "1c", 0.5, 0.5, 0.5], ["Al", "1d", 0, 0, 0.5], ["Al", "2g", 0, 0.5, 0.8695], ["Si", "1b", 0.5, 0.5, 0]], "relaxed_in": "r²SCAN", "starting_structure": "a calculated one from the Alexandria database"}, "values": {"filled_shells": {"Ag 4d": {"electrons_per_atom": 9.8, "centre_eV": -5.56, "lower_mark_eV": -6.2, "upper_mark_eV": -4.7}, "Al 3p": {"electrons_per_atom": 2.5, "centre_eV": -2.66, "lower_mark_eV": -6.7, "upper_mark_eV": -0.4}, "Si 3p": {"electrons_per_atom": 3.1, "centre_eV": -3.42, "lower_mark_eV": -6.7, "upper_mark_eV": -1.0}}, "states_at_the_fermi_level_per_eV_per_atom": 0.42, "mean_states_per_eV_per_atom_in_ranges_from_the_fermi_level": {"−1.5 to 0 eV": 0.41, "−0.3 to 0 eV": 0.42, "0 to 0.3 eV": 0.42, "0 to 1.5 eV": 0.31}, "shares_at_the_fermi_level_percent": {"Al 3p": 48, "Sr 4d": 24, "Si 3p": 6, "Ag 4d": 5, "the rest": 17}, "states_at_the_fermi_level_per_eV_per_atom_of_its_element": {"Sr 4d": 0.5, "Ag 4d": 0.067, "Al 3p": 0.5, "Si 3p": 0.27}}, "ground_state": {"method": "r²SCAN", "program": "our DFT code", "energy_above_hull_meV_per_atom": 88, "magnetic_order": "none"}, "notes_on_the_results": {"notes": ["Within 1.5 eV of the Fermi level the density of states, per eV and atom and averaged over about 0.1 eV, is highest (0.52) at −0.65 eV. Within 1.5 eV of the Fermi level it is lowest (0.17) at +1.30 eV."]}, "run_times": {"this_property": ["Our DFT code, r²SCAN single point with density of states, 2 runs (10 atoms, 256 k-points, 1,350-point k-mesh for the density of states): 25 to 27 s each on 16 vCPUs.", "Of these, the runs added for the analysis of the shells (methods run: r²SCAN) used 7.2 vCPU-minutes.", "Of these, the runs added for the analysis of the Fermi level (methods run: r²SCAN) used 6.7 vCPU-minutes.", "A calculation may also rest on runs that weren't added for it."]}}